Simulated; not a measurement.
{"formula": "CdP4", "space_group": "P2_1/c", "property": "point defect", "of": {"defect": "C on P's site", "site": ["P", "4e", 0.3995, 0.602, 0.1003]}, "method": {"name": "r²SCAN supercell at one k-point, searched from several starting structures in PBEsol, corrected for its size, and set against HSE06's band edges", "program": "VASP 6.6.1, with our DFT code for the band edges and the permittivity, and pydefect 0.10.1 for the correction", "known_error": "Twenty-four acceptors' levels were 0.26 eV from measured ones on average, and mostly too deep; formation energies were 0.5 eV off for Schottky and Frenkel pairs, nearly all in halides, and a like calculation of neutral oxygen vacancies was 0.8 eV off."}, "notes": ["Charges from +1 to −1 were calculated, in a supercell of 50 atoms whose images lie 10.0 Å apart. There, at one mean-value k-point, away from Γ, VASP relaxed eleven defect structures with PBEsol, and then, with r²SCAN, the best at each charge that the defect held. A relaxation stops, often at its first step in the second functional, once it is predicted to gain under 4 meV more in the first or 8 meV in the second, and that gain is counted. One that runs out of steps may have up to 50 meV left. The size correction (after Kumagai and Oba) uses a static permittivity of 16 to 26 by axis. Of two sites it is on the one that is lowest at a charge of −1, by 0.08 eV in PBEsol. Its other charges were started only there, and on another site its levels may differ."], "caution": "Some of these results are doubtful; see the notes after them.", "values": {"host_band_gap_eV": 1.03, "stable_charges": [0, -1], "transition_levels": [{"charges": "0/-1", "above_valence_band_eV": 0.1, "below_conduction_band_eV": 0.93}], "formation_energy_with_fermi_level_at_valence_band_top_eV": {"+1": 2.42, "0": 2.03, "-1": 2.12}, "formation_energy_with_fermi_level_in_mid_gap_eV": 1.61, "growth_for_these_energies": {"favours_the_defect": "most", "chemical_potentials_from_elements_at_0_K_eV": {"C": 0.0, "P": -0.05}, "in_equilibrium_with": ["elemental C", "solid CdP₂ from the Materials Project"]}, "unpaired_electrons": {"0": 1, "-1": 0}}, "structure": {"cell": {"a": 5.289, "b": 5.176, "c": 7.66, "beta": 99.41}, "sites": [["Cd", "2a", 0, 0, 0], ["P", "4e", 0.2623, 0.2104, 0.7519], ["P", "4e", 0.3995, 0.602, 0.1003]], "relaxed_in": "r²SCAN", "starting_structure": "a measured one from the Crystallography Open Database"}, "ground_state": {"method": "r²SCAN", "program": "our DFT code", "energy_above_hull_meV_per_atom": 0, "magnetic_order": "none"}, "repeats": [{"of": "the study of a defect", "report": ["With r²SCAN, our DFT code recomputed the charge states that are stable or nearly so, on VASP's structures, with its own PAW files and elemental energies. The conditions of growth, the permittivity and HSE06's shift of the band edges weren't recomputed. Our DFT code's orbitals weren't examined, so VASP's runs decide which states count, and which of them move with a band edge. VASP's values are in brackets. Counting from the valence-band top, it has (0/−1) at 0.09 eV (0.10 eV). The defect's formation energy in mid-gap is 1.64 eV (1.61 eV).", "VASP finds no donor level, and the states that our DFT code repeated give none."], "run_times": {"this_calculation": ["Our DFT code, r²SCAN single point, 3 runs (50 atoms, 1 k-point): from 17 s (charged cell) to 28 s (spin-polarised) on 4 vCPUs (AMD EPYC), summing to 63 s.", "pydefect, finite-size charge corrections: 2 s on 4 vCPUs (AMD EPYC).", "Our DFT code, r²SCAN single point with band energies (10 atoms, 90 k-points, bands at 26 k-points): 13 s on 4 vCPUs (AMD EPYC).", "Together these used 5.2 vCPU-minutes."]}}], "notes_on_the_results": {"notes": ["Aligned by the mean electrostatic potential, HSE06's valence-band top lies 0.24 eV below r²SCAN's, and its conduction-band bottom 0.17 eV above r²SCAN's, whose gap is 0.62 eV with the supercell's settings. Unless it is said below, a deep level stays put while those edges move, so its depth changes by that edge's shift.", "No positive state was found to be stable in the gap (though the crossing (+1/0) lies only 0.39 eV inside the valence band).", "At a charge of −1, it has 3 P at 1.84 to 1.90 Å, where P had 3 P at 2.18 to 2.27 Å, and lies 0.3 Å off the site, and one Cd atom has moved 0.8 Å towards the defect's site. At a charge of 0, with one unpaired electron and 35% of the atoms' spin on one C, it has 3 P at 1.78 to 1.83 Å, where P had 3 P at 2.18 to 2.27 Å, and lies 0.6 Å off the site.", "At a charge of +1, where it isn't stable, the last carriers may be the band's own, which only so small a cell holds near the defect. Only the nearest neighbours are listed, so longer bonds may be left out.", "The remaining notes are on the crystal's structure and ground state.", "At its size, the gap in r²SCAN is typically 20 to 40% too narrow, by our tests, and can be under half the real one."]}, "run_times": {"this_property": ["Our DFT code, r²SCAN single point (10 atoms, 48 k-points): 8 s on 4 vCPUs (AMD EPYC).", "Our DFT code, HSE06 single point with band energies (10 atoms, 72 k-points, bands at 5 k-points): 91 s on 16 vCPUs (AMD EPYC).", "Our DFT code, r²SCAN single point with band energies (10 atoms, 90 k-points, bands at 4 k-points): 10 s on 4 vCPUs (AMD EPYC).", "Our DFT code, r²SCAN DFPT Γ-point phonons, permittivity and Born charges with their ground state (10 atoms, 120 k-points, 486-point k-mesh for the density and further k-points of its own for the field's response): 78 s on 16 vCPUs (AMD EPYC).", "Our DFT code, r²SCAN DFPT Γ-point phonons with their ground state (10 atoms, 420 k-points): 64 s on 16 vCPUs (AMD EPYC).", "pydefect, finite-size charge corrections, 11 runs: 2 to 3 s each on 4 vCPUs, summing to 24 s.", "Its runs, timed or not, include those on the perfect crystal, and any on an element, but not those behind its hull of competing phases."]}}